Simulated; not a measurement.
{"material": "anatase TiO₂ with 4 Al for Ti and 4 Sb for Ti in 8 formula units, in the lowest arrangement found, stress-free", "wanted": "its permittivity, soft modes and gap, as a capacitor's dielectric", "series": ["anatase TiO₂ with 4 Al for Ti in 8 formula units, made neutral, in the lowest arrangement found, stress-free: what makes it neutral changes", "anatase TiO₂ with 4 Al for Ti and 4 M for Ti in 8 formula units, in the lowest arrangement found, stress-free: M changes", "anatase TiO₂ with n times 1 Al for Ti and 1 Sb for Ti, in the lowest arrangement found, stress-free: the share changes", "anatase TiO₂ with 4 M for Ti and 4 Sb for Ti in 8 formula units, in the lowest arrangement found, stress-free: M changes"], "method": "Plane-wave PAW DFT in VASP 6.6.1 (a patched build, r10), at 0 K and without spin, in a neutral periodic cell, Al₄Sb₄O₁₆. It has a cutoff of 600 eV, mostly the GW potentials, a correction for Pulay stress, and 8 k-points, moved a quarter of a step off Γ. The learned potential PET-MAD relaxed all 6 distinct arrangements of the added and missing atoms. It then searched for distortions from 190 shaken starts, and PBEsol relaxed its lowest 2 minima and went on from the lowest. The arrangements had two searches, of which the second and longer favoured symmetric ones, and replaced the first only if PBEsol put it 3 meV per formula unit lower. As the cell repeats, its added Al and Sb atoms form an endless network of sites under 4 Å apart. Each functional relaxed the atoms and the lattice itself, and went on downhill wherever a vibration at Γ was unstable, alone or with a strain, whose stiffness was taken from the learned potential. So only distortions with this cell's period were tried. Force constants are by central differences: along all 69 directions in PBEsol, and along the soft and polar ones (11 in r²SCAN+rVV10 and 11 in the LDA) in the others, with PBEsol's between the rest. Optical permittivities and Born charges are by perturbation theory, which VASP doesn't have for meta-GGAs. So each permittivity that is labelled r²SCAN+rVV10 has that functional's structure and forces, but PBEsol's optical part and Born charges on that structure. For fields of 1 MV/cm, the atoms are relaxed at fixed strain under the field's forces on their zero-field Born charges, with the symmetry that the field leaves. Gaps are on a finer mesh through Γ. A hybrid's is for the r²SCAN+rVV10 structure, as PBEsol's gap there plus the hybrid's change from it on a coarse mesh. The dielectric-dependent hybrid is PBE0 with its share of exact exchange set to 1 over PBEsol's mean optical permittivity there.", "definitions": "Permittivities are relative and at fixed strain, for one domain with classical ions at 0 K, and have no part from moving walls, hopping defects or carriers. a, b and c are the conventional axes of the ideal anatase structure, as this cell deforms them. Where it shears them, values along a, b and c are along the three perpendicular directions that lie nearest to them. A mean is a third of the trace. A numerical range is for every force constant being 0.1 eV/Å² stiffer or softer, and a permittivity is given as over a value where a direction that carries a dipole is too flat to resolve. The permittivity between two fields is the change in electric displacement over the change in field, each applied to the relaxed cell. An axis's soft mode is the lowest transverse vibration that gives at least a tenth of the ions' permittivity along it, or else the one that gives most. Where several give about a tenth, a slight change in the forces can change which that is. A negative frequency is an imaginary one. A polar distortion is one that allows a polarisation which the ions on their ideal sites wouldn't, and may be only a dopant's off-centring. Shifts are from the nearest ideal sites, less the anions' mean shift. Their polarisation has no part from the electrons, and includes that of the atoms that move around a dopant or vacancy, which isn't ferroelectricity. Space groups hold within 0.012 Å, and coordinations are Hoppe's effective ones. A cell's framework is the bonds of the cations on Ti's sites, up to 1.3 times each one's mean length. The cell counts as its phase while it keeps most of the ideal framework's bonds, gains few others, and keeps roughly its shape, so it may be tilted, distorted, or rebuilt around a dopant.", "known_errors": ["Against measurements, where the first method is judged by marks that were set beforehand. In these checks alone, a cell with any polar distortion counts as having a 1/ε of 0, since none of the measured crystals is ferroelectric.", "1/ε of rutile, anatase, SnO₂ and GeO₂ at room temperature, in r²SCAN+rVV10, PBEsol and the LDA: 7 values are off by a mean 27%, 31% and 21%, or with signs −23%, −31% and −19% (mark 20%). That misses.", "1/ε of rutile, titanates and BaZrO₃ under 50 K, in r²SCAN+rVV10, PBEsol and the LDA: 6 values are off by a mean 32%, 49% and 31%, or with signs −27%, −49% and −2.7% (mark 20%). That misses.", "1/ε between undoped oxides or their axes, in r²SCAN+rVV10, PBEsol and the LDA: 20 changes are off by 23%, 24% and 26% of their mean size (mark 50%); the sign is right in 20, 20 and 20 of 20 (mark 80%). That passes. Scored again afterwards, with each polar cell's own permittivity: 20 changes are off by 24%, 26% and 26% of their mean size; the sign is right in 20, 19 and 20 of 20.", "1/ε with doping or alloying, in rutile, perovskites and MgO, where Al in rutile has only a sign, in r²SCAN+rVV10, PBEsol and the LDA: 7 changes are off by 132%, 122% and 136% of their mean size (mark 50%); the sign is right in 8, 5 and 7 of 10 (mark 80%). That misses. Scored again afterwards, with each polar cell's own permittivity: 7 changes are off by 62%, 72% and 63% of their mean size; the sign is right in 8, 6 and 7 of 10.", "SrTiO₃'s permittivity between ±1 MV/cm at room temperature, from a fit that is probably extrapolated, and which of two directions in rutile a field lowers more, in r²SCAN+rVV10, PBEsol and the LDA: 1 value is off by 39%, 54% and 17%, or with signs 39%, 54% and 17% (mark 30%); the sign is right in 1, 1 and 1 of 1 (mark 100%). That misses.", "Undoped oxides' soft modes at room temperature, in r²SCAN+rVV10, PBEsol and the LDA: 11 values are off by a mean 17%, 27% and 15%, or with signs −14%, −27% and −9% (mark 15%). That misses.", "Undoped oxides' lattice constants at room temperature, in r²SCAN+rVV10, PBEsol and the LDA: 12 values are off by a mean 0.2%, 0.3% and 1.2%, or with signs −0.2%, −0.3% and −1.2% (mark 0.5%). That passes.", "Undoped oxides' optical permittivity, which for the first method is PBEsol's on its structure, in r²SCAN+rVV10, PBEsol and the LDA: 7 values are off by a mean 15%, 16% and 15%, or with signs 15%, 16% and 15% (mark 10%). That misses.", "Undoped oxides' gaps, mostly optical ones, in HSE06, the dielectric-dependent hybrid, r²SCAN+rVV10, PBEsol and the LDA: 18 values are off by a mean 8%, 6%, 29%, 42% and 40%, or with signs −2.6%, 3.0%, −29%, −42% and −40% (mark 10%); 11 changes are off by 38%, 20%, 38%, 48% and 43% of their mean size (mark 50%); the sign is right in 10, 11, 10, 9 and 10 of 11 (mark 80%). That passes.", "A ferroelectric cell's permittivity is that of one frozen domain. So a dopant or strain that makes it more polar can lower it here, and yet raise it at room temperature, by bringing the Curie point nearer. No such permittivity has a check against measurements.", "A finer k-mesh moved a soft mode's force constant by up to 0.1 eV/Å² in rutile, anatase and SrTiO₃, which is about 3% of a permittivity of 100, and 30% of one of 1,000. Equivalent axes can differ by as much. Four cases were repeated whole on finer meshes, which moved their gaps by under 1%.", "In the first 63 repeats in Quantum ESPRESSO, with other potentials, PBEsol's 1/ε differed by a median 3%. Soft crystals differed more: KTaO₃'s permittivity was about 330 here and 2,500 there, and BaO's 109 and 75.", "A doped cell is one arrangement, and not an average over them. So the arrangement, and the cell's shape, can decide the sign of a change, and of a trend with the share.", "The learned potential slightly favours polar forms. Of the first 135 cells that were searched again from another seed, two ended lower, by 1 and 4 meV per formula unit. "], "static_permittivity_along_a_b_c": {"r²SCAN+rVV10": [9.15, 9.15, 8.26], "PBEsol": [9.78, 9.78, 8.48], "LDA": [9.22, 9.22, 8.35]}, "mean_static_permittivity": {"r²SCAN+rVV10": 8.85, "PBEsol": 9.35, "LDA": 8.93}, "optical_permittivity_along_a_b_c": {"PBEsol on the r²SCAN+rVV10 structure": [3.62, 3.62, 3.76], "PBEsol": [3.68, 3.68, 3.83], "LDA": [3.61, 3.61, 3.76]}, "along b (the most polarisable axis in PBEsol)": {"static_permittivity's_numerical_range": {"r²SCAN+rVV10": [9.11, 9.19], "PBEsol": [9.73, 9.83], "LDA": [9.17, 9.26]}, "permittivity_between_fields_of_±1_MV_per_cm": {"r²SCAN+rVV10": 9.23, "PBEsol": 9.79, "LDA": 9.22}, "polarisation_gained_in_each_field_uC_per_cm2": {"r²SCAN+rVV10": [0.73, 0.73], "PBEsol": [0.78, 0.78], "LDA": [0.73, 0.73]}, "energy_stored_in_each_field_J_per_cm3": {"r²SCAN+rVV10": [0.37, 0.37], "PBEsol": [0.39, 0.39], "LDA": [0.36, 0.36]}}, "soft_mode_along_a_b_c_per_cm": {"r²SCAN+rVV10": [322, 322, 249], "PBEsol": [303, 303, 237], "LDA": [309, 309, 242]}, "its_share_of_the_ions'_permittivity": {"r²SCAN+rVV10": [0.14, 0.14, 0.11], "PBEsol": [0.18, 0.18, 0.11], "LDA": [0.19, 0.19, 0.12]}, "the_cell's_lowest_and_highest_optical_vibration_per_cm": {"PBEsol": [82, 832]}, "gap_eV": {"r²SCAN+rVV10": 3.39, "PBEsol": 2.5, "LDA": 2.72, "HSE06": 4.57, "dielectric-dependent hybrid": 5.57}, "dielectric-dependent_hybrid's_share_of_exact_exchange": 0.273, "space_group": {"r²SCAN+rVV10": "P2/c", "PBEsol": "P2/c", "LDA": "P2/c"}, "a_b_c_A": {"r²SCAN+rVV10": [3.794, 3.794, 9.428], "PBEsol": [3.813, 3.813, 9.518], "LDA": [3.779, 3.779, 9.459]}, "angles_deg": {"r²SCAN+rVV10": [90.3, 90.3, 90.0], "PBEsol": [90.2, 90.2, 90.0], "LDA": [90.3, 90.3, 90.0]}, "volume_per_formula_unit_A3": {"r²SCAN+rVV10": 33.93, "PBEsol": 34.6, "LDA": 33.77}, "what_explains_them_in_r²SCAN+rVV10": {"by_element": {"Al": {"mean_bond_A": 1.906, "shortest_bond_A": 1.861, "coordination": 5.9, "largest_shift_A": 0.08, "mean_PBEsol_born_charge_along_a_b_c_e": [3.42, 3.42, 3.03]}, "Sb": {"mean_bond_A": 1.975, "shortest_bond_A": 1.932, "coordination": 5.9, "largest_shift_A": 0.08, "mean_PBEsol_born_charge_along_a_b_c_e": [4.29, 4.29, 4.74]}, "O": {"largest_shift_A": 0.07, "mean_PBEsol_born_charge_along_a_b_c_e": [-1.93, -1.93, -1.94]}}, "framework's_bonds": {"ideal": 48, "lost": 0, "new": 0}, "valence_edge": {"over_the_mean_potential_at_the_oxygen_cores_eV": 122.3, "elements'_shares": {"O": 0.98}}, "conduction_edge": {"over_the_mean_potential_at_the_oxygen_cores_eV": 125.69, "elements'_shares": {"O": 0.51, "Sb": 0.4, "Al": 0.09}}}, "changes": {"from": "anatase TiO₂, stress-free", "1000 over the mean static permittivity": {"r²SCAN+rVV10": 92.0, "PBEsol": 87.7, "LDA": 89.6, "methods_agree_on_the_sign": "yes"}, "the permittivity between fields of ±1 MV/cm along the most polarisable axis": {"r²SCAN+rVV10": -48.07, "PBEsol": -52.81, "LDA": -43.88, "methods_agree_on_the_sign": "yes"}, "the gap, in eV": {"r²SCAN+rVV10": 0.84, "PBEsol": 0.36, "LDA": 0.61, "HSE06": 0.88, "dielectric-dependent hybrid": 2.07, "methods_agree_on_the_sign": "yes"}}, "r²SCAN+rVV10_structure": {"cell_A": [[3.793, 3.793, -0.018], [3.796, -3.796, 0.0], [0.022, 0.022, -9.428]], "fractional_positions": {"Al": "0.0000 0.4859 0.5000; 0.2500 0.2641 0.2500; 0.7500 0.2641 0.7500; 0.5000 0.4859 0.0000", "Sb": "0.5000 0.0155 0.5000; 0.0000 0.0155 0.0000; 0.2500 0.7345 0.7500; 0.7500 0.7345 0.2500", "O": "0.0027 0.4930 0.2979; 0.9973 0.4930 0.7021; 0.9980 0.0028 0.7883; 0.4980 0.0028 0.2883; 0.2527 0.2570 0.0479; 0.2473 0.2570 0.4521; 0.5020 0.0028 0.7117; 0.0020 0.0028 0.2117; 0.2480 0.7472 0.5383; 0.2520 0.7472 0.9617; 0.5027 0.4930 0.7979; 0.7527 0.2570 0.5479; 0.7480 0.7472 0.0383; 0.7520 0.7472 0.4617; 0.7473 0.2570 0.9521; 0.4973 0.4930 0.2021"}}, "run_times": ["a search with the learned potential PET-MAD (24 atoms): 116 s on 16 vCPUs (AMD EPYC).", "a search with the learned potential PET-MAD (24 atoms): 143 s on 32 vCPUs (AMD EPYC).", "PBEsol relaxation in VASP, 3 runs (24 atoms): 95 to 308 s each on 16 vCPUs (AMD EPYC).", "PBEsol forces on displaced atoms in VASP (24 atoms): 1,071 s on 16 vCPUs (AMD EPYC).", "r²SCAN+rVV10 relaxation in VASP (24 atoms): 757 s on 16 vCPUs (AMD EPYC).", "PBEsol permittivity and Born charges by perturbation theory in VASP, 2 runs (24 atoms): 576 to 624 s each on 16 vCPUs (AMD EPYC, Intel Xeon).", "r²SCAN+rVV10 forces on displaced atoms in VASP, 2 runs (24 atoms): 409 to 477 s each on 16 vCPUs (AMD EPYC, Intel Xeon).", "r²SCAN+rVV10 relaxation under constant forces in VASP (24 atoms): 616 s on 16 vCPUs (AMD EPYC).", "r²SCAN+rVV10 levels on a fine mesh in VASP (24 atoms): 432 s on 16 vCPUs (AMD EPYC).", "PBEsol relaxation under constant forces in VASP (24 atoms): 54 s on 16 vCPUs (Intel Xeon).", "PBEsol levels on a fine mesh in VASP, 2 runs (24 atoms): 163 to 226 s each on 16 vCPUs (AMD EPYC).", "LDA relaxation in VASP (24 atoms): 177 s on 16 vCPUs (AMD EPYC).", "LDA forces on displaced atoms in VASP (24 atoms): 391 s on 16 vCPUs (AMD EPYC).", "LDA permittivity and Born charges by perturbation theory in VASP (24 atoms): 683 s on 16 vCPUs (AMD EPYC).", "LDA relaxation under constant forces in VASP (24 atoms): 67 s on 16 vCPUs (AMD EPYC).", "LDA levels on a fine mesh in VASP (24 atoms): 221 s on 16 vCPUs (AMD EPYC).", "HSE06 single point in VASP (24 atoms): 509 s on 32 vCPUs (AMD EPYC).", "dielectric-dependent hybrid single point in VASP (24 atoms): 560 s on 32 vCPUs (AMD EPYC)."]}